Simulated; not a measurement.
{"film": "amorphous In–Zn oxide (In:Zn = 1:3)", "defect": "an oxygen vacancy", "method": "Plane-wave PAW DFT in VASP 6.6.1, with the potentials In_d, Ga_d_GW, Zn, O and H, at 450 eV, in a periodic amorphous cell of about 72 metal atoms, made self-consistent at the one k-point (¼, ¼, ¼). Each run begins with a rough one in PBEsol, which in a charged cell gives a BRMIX warning, as it starts from neutral atoms. Every run is a single point at a structure that r²SCAN relaxed in our DFT code, in a cell that a learned potential had quenched. A defect's structure is a minimum from a search about one site. It needn't be the lowest there, nor its charge the stable one. The cell has one defect for about 100 O, and a uniform background cancels any charge. Its O are matched to the perfect film's by the least movement, which also names any vacant site, and a distance from the defect is from the nearest of that site and its H. The O K edge is the absorption of X-rays by one O's 1s electron, in the dipole approximation, as the mean of three polarisations. The cell is made self-consistent, without spin, with a whole 1s electron or half of one taken from that O and from the cell, in the meta-GGA r²SCAN or LAK. With that density held, the empty levels are found at four special k-points. A line's energy is its level, plus the cost in total energy of the whole hole in the same functional, plus one constant for each method, which puts crystalline ZnO's highest peak at 537.6 eV, the median of seven published spectra, which span 1.1 eV. Lines are Gaussians, 1 eV wide at half height, and there are no vibrations or excitations of a second electron. Everything is for 528 to 548 eV. The edge is where the cross-section first reaches 0.25 Mb, the mean energy is weighted by it, and a peak is a maximum that stands out by 3% of the highest. An initial-state shift is the depth of r²SCAN's 1s level with no hole, less the mean in the perfect cell. For that, the levels of the half of the atoms that lie furthest from the defect are aligned with the perfect cell's. The O is the hydroxyl's, or at a vacancy the one within 4 Å whose level the vacancy changes most, up or down. It's compared with the O at the same site of the perfect film. A film's spectrum would be the mean over all its O. In, Ga and Zn count as bonded to O within 2.65, 2.35 and 2.5 Å, and to H within 2.45, 2.2 and 2.25, and H to O within 1.3.", "film's_making": "The film is modelled by 7 cubic, periodic and stoichiometric cells of 153 atoms, with no surface and no hydrogen of their own. A learned potential cooled each from a melt, at 30 K/ps from 1,900 to 700 K, at no pressure. Most compositions were cooled more slowly, but those like this one then tend to crystallise. 3 more of this film's cells were dropped for beginning to crystallise. r²SCAN relaxed the cells to zero pressure, though a cube keeps a shear stress of about 1 GPa, and aged them: it put a vacancy (neutral, and +2) or a proton at each O, or a hydride beside each metal atom, relaxed, undid that and relaxed again, and kept any form that was over 0.04 eV lower with no O–O or metal–metal bond. A wider search can still find lower ones. A sputtered or ALD film isn't made so, and its structure may differ.", "known_errors": "At three sites in r²SCAN with a whole hole, a 3×3×3 mesh in place of the four k-points changed the cross-section by 1% on average, and moved the edge and peaks by at most 0.1 eV, though a faint peak can come or go. No larger cell was tried, and no second code has repeated a spectrum.", "lab_check": "Six measured peaks of crystalline β-Ga₂O₃, In₂O₃ and Mg(OH)₂ were compared with our nearest ones. On the scale that we had fixed beforehand, from the highest peaks of ZnO and MgO, r²SCAN's with a whole hole were 1.0 eV off on average, or 30% of the peaks' spacing, which misses our bar of 15%. That matched different peaks of MgO, so after seeing the spectra we set the scale here on ZnO alone. On it the miss is 0.5 eV (15%) with a whole hole in either functional, which is no fresh test. Half a hole does as well on the oxides, but gives no separate first peak in the hydroxide. The heights weren't checked, and we found no measured spectrum of a film like these or of a defect.", "series": "O K edges: oxygen vacancies in amorphous In–Zn oxide (In:Zn = 1:3)", "cell": {"name": "cell 3, site 102", "atoms_with_no_defect": "In18 Zn54 O81", "side_Å": 12.39, "film's_density_g/cm³": 6.03}, "charge": "0", "metals_about_the_vacant_site_in_the_perfect_film": "In2Zn2", "atoms_within_4_Å_of_the_defect_or_described_below,_by_their_numbers_in_this_cell,_xyz_in_Å": "the vacant site: 0.00 0.00 0.00; Zn 54: 0.19 1.44 0.74; Zn 32: -1.02 -1.03 1.14; In 17: -1.15 0.33 -1.52; O 118: 2.20 1.60 0.31; In 2: 2.79 -0.39 -0.01; O 104: -0.57 -1.61 -2.33; Zn 60: 0.33 -2.78 -0.85; O 96: 2.00 -2.28 0.05; O 134: -1.23 -2.88 0.19; O 129: -2.37 1.98 -0.54; O 126: 0.67 1.51 2.74; O 78: 2.39 -0.10 -2.13; O 85: -2.95 -0.76 1.07; O 93: -0.48 -1.61 2.89; O 87: -0.24 1.43 -3.15; Zn 42: 1.26 -1.41 -2.95; O 102: -0.16 3.42 0.89; O 148: 2.69 -0.58 2.28; Zn 40: 2.62 1.40 2.23; Zn 67: 0.90 -0.33 3.64; O 75: -3.15 -0.25 -2.13; In 8: -3.51 1.30 1.24; In 3: -3.30 -2.21 -0.43", "O": "atom 118", "is": "the most changed O within 4 Å", "neighbours_(and_how_many_O_each_metal_has)": "Zn at 1.98 Å (4 O), Zn at 1.99 Å (4 O), Zn at 2.06 Å (3 O), In at 2.10 Å (5 O)", "from_the_defect_Å": 2.74, "in_the_perfect_film": "Zn at 1.96 Å (4 O), Zn at 1.97 Å (4 O), Zn at 2.04 Å (4 O), In at 2.10 Å (6 O)", "moved_from_there_Å": 0.16, "initial-state_shift_in_r²SCAN_eV": 0.31, "of_which_the_change_from_the_perfect_film_eV": 0.21, "absorption_in_the_perfect_film": {"cross-section_in_Mb_at_every_0.5_eV_from_528_eV": {"r²SCAN, whole hole": "0.00 0.00 0.00 0.00 0.00 0.01 0.04 0.13 0.30 0.49 0.62 0.70 0.75 0.74 0.73 0.79 0.82 0.87 0.88 0.85 0.82 0.82 0.85 0.83 0.78 0.71 0.59 0.49 0.43 0.39 0.36 0.31 0.29 0.31 0.32 0.31 0.27 0.29 0.34 0.34 0.34", "r²SCAN, half a hole": "0.00 0.00 0.00 0.00 0.01 0.04 0.10 0.21 0.36 0.48 0.59 0.71 0.76 0.71 0.71 0.75 0.85 0.93 0.94 0.93 0.92 1.03 1.10 1.07 1.01 0.93 0.79 0.67 0.59 0.53 0.45 0.40 0.40 0.41 0.38 0.33 0.33 0.38 0.39 0.39 0.40", "LAK, whole hole": "0.00 0.00 0.00 0.00 0.00 0.01 0.04 0.14 0.33 0.51 0.61 0.68 0.72 0.71 0.72 0.77 0.79 0.82 0.83 0.82 0.80 0.80 0.83 0.81 0.76 0.67 0.56 0.47 0.40 0.37 0.34 0.30 0.28 0.30 0.32 0.31 0.27 0.29 0.33 0.33 0.33"}, "peaks_in_eV_(and_Mb)": {"r²SCAN, whole hole": "536.8 (0.88), 539.0 (0.85), 545.0 (0.32)", "r²SCAN, half a hole": "533.9 (0.76), 539.0 (1.10)", "LAK, whole hole": "536.8 (0.84), 539.1 (0.83), 545.1 (0.32)"}, "edge_eV": {"r²SCAN, whole hole": 531.88, "r²SCAN, half a hole": 531.63, "LAK, whole hole": 531.81}, "mean_energy_eV": {"r²SCAN, whole hole": 538.61, "r²SCAN, half a hole": 538.89, "LAK, whole hole": 538.59}}, "absorption_with_the_defect": {"cross-section_in_Mb_at_every_0.5_eV_from_528_eV": {"r²SCAN, whole hole": "0.00 0.00 0.00 0.00 0.00 0.02 0.07 0.20 0.39 0.55 0.68 0.76 0.75 0.75 0.79 0.86 0.83 0.75 0.71 0.71 0.75 0.77 0.78 0.76 0.72 0.67 0.59 0.48 0.43 0.40 0.37 0.32 0.31 0.33 0.35 0.33 0.30 0.32 0.34 0.34 0.36", "r²SCAN, half a hole": "0.00 0.00 0.00 0.00 0.02 0.06 0.15 0.30 0.44 0.58 0.72 0.77 0.74 0.73 0.83 0.93 0.91 0.85 0.80 0.84 0.87 0.93 0.95 0.93 0.92 0.88 0.75 0.65 0.58 0.52 0.44 0.40 0.41 0.42 0.40 0.36 0.37 0.38 0.37 0.40 0.45", "LAK, whole hole": "0.00 0.00 0.00 0.00 0.00 0.02 0.08 0.22 0.41 0.57 0.68 0.72 0.71 0.72 0.77 0.83 0.79 0.71 0.68 0.69 0.73 0.75 0.76 0.73 0.68 0.65 0.57 0.47 0.41 0.38 0.36 0.31 0.31 0.32 0.34 0.33 0.31 0.32 0.33 0.33 0.35"}, "peaks_in_eV_(and_Mb)": {"r²SCAN, whole hole": "535.6 (0.86), 539.0 (0.78), 545.0 (0.35)", "r²SCAN, half a hole": "533.4 (0.77), 535.6 (0.93), 538.9 (0.95)", "LAK, whole hole": "535.6 (0.83), 539.0 (0.76), 545.1 (0.34)"}, "edge_eV": {"r²SCAN, whole hole": 531.65, "r²SCAN, half a hole": 531.35, "LAK, whole hole": 531.59}, "mean_energy_eV": {"r²SCAN, whole hole": 538.55, "r²SCAN, half a hole": 538.72, "LAK, whole hole": 538.53}}, "change_from_the_perfect_film_eV": {"edge": {"r²SCAN, whole hole": -0.23, "r²SCAN, half a hole": -0.28, "LAK, whole hole": -0.21}, "mean energy": {"r²SCAN, whole hole": -0.06, "r²SCAN, half a hole": -0.17, "LAK, whole hole": -0.06}}, "run_times": ["r²SCAN ground state, with core levels and field gradients, in VASP, 2 runs (152 to 153 atoms): 362 to 597 s each on 16 vCPUs (AMD EPYC).", "r²SCAN single point with a core hole, and its absorption at that density, in VASP, 2 runs (152 to 153 atoms): 884 to 1,024 s each on 16 vCPUs (AMD EPYC, Intel Xeon).", "r²SCAN single point with half a core hole, and its absorption at that density, in VASP, 2 runs (152 to 153 atoms): 1,097 to 1,582 s each on 16 vCPUs (AMD EPYC, Intel Xeon).", "LAK single point with a core hole, and its absorption at that density, in VASP, 2 runs (152 to 153 atoms): 1,151 to 1,457 s each on 16 vCPUs (AMD EPYC, Intel Xeon).", "LAK ground state, with core levels and field gradients, in VASP, 2 runs (152 to 153 atoms): 437 to 698 s each on 16 vCPUs (AMD EPYC, Intel Xeon)."]}